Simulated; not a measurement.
{"formula": "BaSr3Co4O12", "space_group": "P1", "property": "magnetic ordering temperature, exchange couplings and magnons", "method": {"name": "r²SCAN+U (U = 2.3 eV on Co) fit to collinear orders' energies, with a classical Monte Carlo", "program": "The DFT code and UppASD 6.0.2", "known_error": "On oxides and fluorides with a U it was mostly too low, and came within a quarter of the measured ordering temperature for 7 of 9 in our first test but only 1 of 11 in a second, where it gave 0.1 to 2 times the measured one, and it was far too high for a ferromagnetic iodide."}, "notes": ["These values belong to the calculated collinear order, which may well not be the real one, and another order would have others.", "The couplings are from the energies of collinear orders, with the relaxed crystal held. 99 runs were made, in cells of up to 40 atoms. The k-meshes have 20 to 50 points.", "The model leaves out anisotropy, which can hold a collinear order against a small gain.", "The Curie–Weiss temperature is much rougher than an ordering temperature, and can have the wrong sign where couplings compete.", "A coupling's neighbours are the number of such pairs that an atom of its first site has, on average.", "With the same couplings, quantum spins S would have mean-field and Curie–Weiss temperatures (S + 1)/S times as large as these classical ones.", "With a U the couplings and magnons may still be too strong. Classical spins order too low, which can hide that in the temperature.", "An element's sites are numbered as they come in the structure.", "The remaining notes are on the crystal's structure and ground state.", "In our tests on oxides, the gap in r²SCAN with a U missed measured ones by 0.5 eV on average, and was about as often too wide as too narrow.", "r²SCAN+U can choose the wrong magnetic order, or give one to a crystal that really has none.", "With a U, an order of the d orbitals can distort a crystal far more than it really does."], "caution": "Some of these results are doubtful; see the notes after them.", "values": {"curie_temperature_K": null, "mean_field_temperature_K": null, "curie_weiss_temperature_K": -11, "model_keeps_the_order": false, "magnon_bandwidth_meV": null, "mean_spins_with_what_they_induce_μB": {"Co4": 1.0, "Co2": 1.0, "Co3": 1.0, "Co1": 1.0}, "chief_couplings": [{"pair": "Co4–Co2", "distance_Å": 2.43, "neighbours": 2, "spins": "opposed", "J_meV": -1.21}, {"pair": "Co4–Co2", "distance_Å": 6.01, "neighbours": 1, "spins": "opposed", "J_meV": 0.02}, {"pair": "Co3–Co1", "distance_Å": 2.43, "neighbours": 2, "spins": "opposed", "J_meV": -1.41}, {"pair": "Co3–Co1", "distance_Å": 6.01, "neighbours": 1, "spins": "opposed", "J_meV": 0.05}, {"pair": "Co3–Co1", "distance_Å": 6.01, "neighbours": 1, "spins": "opposed", "J_meV": -0.02}, {"pair": "Co4–Co4", "distance_Å": 4.86, "neighbours": 2, "spins": "parallel", "J_meV": 0.66}, {"pair": "Co4–Co4", "distance_Å": 5.49, "neighbours": 2, "spins": "parallel", "J_meV": -0.35}, {"pair": "Co4–Co4", "distance_Å": 7.33, "neighbours": 2, "spins": "parallel", "J_meV": 0.01}, {"pair": "Co2–Co2", "distance_Å": 4.86, "neighbours": 2, "spins": "parallel", "J_meV": 0.69}, {"pair": "Co2–Co2", "distance_Å": 5.49, "neighbours": 2, "spins": "parallel", "J_meV": -0.17}, {"pair": "Co3–Co3", "distance_Å": 4.86, "neighbours": 2, "spins": "parallel", "J_meV": 0.53}, {"pair": "Co3–Co3", "distance_Å": 5.49, "neighbours": 2, "spins": "parallel", "J_meV": -0.31}, {"pair": "Co3–Co3", "distance_Å": 7.33, "neighbours": 2, "spins": "parallel", "J_meV": 0.01}, {"pair": "Co1–Co1", "distance_Å": 4.86, "neighbours": 2, "spins": "parallel", "J_meV": 0.63}, {"pair": "Co1–Co1", "distance_Å": 5.49, "neighbours": 2, "spins": "parallel", "J_meV": -0.41}, {"pair": "Co1–Co1", "distance_Å": 7.33, "neighbours": 2, "spins": "parallel", "J_meV": -0.01}, {"pair": "Co4–Co3", "distance_Å": 5.44, "neighbours": 1, "spins": "opposed", "J_meV": -0.22}, {"pair": "Co4–Co3", "distance_Å": 5.44, "neighbours": 1, "spins": "opposed", "J_meV": -0.03}, {"pair": "Co4–Co3", "distance_Å": 5.58, "neighbours": 1, "spins": "opposed", "J_meV": -0.21}, {"pair": "Co4–Co3", "distance_Å": 5.58, "neighbours": 1, "spins": "opposed", "J_meV": -0.09}, {"pair": "Co4–Co3", "distance_Å": 6.65, "neighbours": 1, "spins": "opposed", "J_meV": 0.01}, {"pair": "Co2–Co1", "distance_Å": 5.44, "neighbours": 1, "spins": "opposed", "J_meV": -0.19}, {"pair": "Co2–Co1", "distance_Å": 5.44, "neighbours": 1, "spins": "opposed", "J_meV": 0.02}, {"pair": "Co2–Co1", "distance_Å": 5.58, "neighbours": 2, "spins": "opposed", "J_meV": -0.06}, {"pair": "Co2–Co1", "distance_Å": 6.65, "neighbours": 2, "spins": "opposed", "J_meV": -0.01}, {"pair": "Co2–Co1", "distance_Å": 6.85, "neighbours": 2, "spins": "opposed", "J_meV": 0.0}, {"pair": "Co2–Co3", "distance_Å": 5.57, "neighbours": 1, "spins": "parallel", "J_meV": -0.05}, {"pair": "Co2–Co3", "distance_Å": 5.76, "neighbours": 1, "spins": "parallel", "J_meV": -0.07}, {"pair": "Co2–Co3", "distance_Å": 5.76, "neighbours": 1, "spins": "parallel", "J_meV": -0.04}, {"pair": "Co2–Co3", "distance_Å": 6.31, "neighbours": 1, "spins": "parallel", "J_meV": -0.09}, {"pair": "Co2–Co3", "distance_Å": 6.31, "neighbours": 1, "spins": "parallel", "J_meV": -0.03}, {"pair": "Co2–Co3", "distance_Å": 6.41, "neighbours": 1, "spins": "parallel", "J_meV": -0.05}, {"pair": "Co4–Co1", "distance_Å": 5.57, "neighbours": 1, "spins": "parallel", "J_meV": -0.08}, {"pair": "Co4–Co1", "distance_Å": 5.57, "neighbours": 1, "spins": "parallel", "J_meV": 0.01}, {"pair": "Co4–Co1", "distance_Å": 5.76, "neighbours": 1, "spins": "parallel", "J_meV": -0.11}, {"pair": "Co4–Co1", "distance_Å": 5.76, "neighbours": 1, "spins": "parallel", "J_meV": -0.04}, {"pair": "Co4–Co1", "distance_Å": 6.32, "neighbours": 1, "spins": "parallel", "J_meV": -0.1}, {"pair": "Co4–Co1", "distance_Å": 6.32, "neighbours": 1, "spins": "parallel", "J_meV": -0.03}, {"pair": "Co4–Co1", "distance_Å": 6.4, "neighbours": 1, "spins": "parallel", "J_meV": -0.05}, {"pair": "Co4–Co1", "distance_Å": 6.4, "neighbours": 1, "spins": "parallel", "J_meV": 0.01}]}, "structure": {"cell": {"a": 4.857, "b": 5.493, "c": 9.394, "alpha": 90.08, "beta": 90.68, "gamma": 90.03}, "sites": [["Ba", "1a", 0, 0, 0], ["Sr", "1a", 0.012, 0.5001, 0.5017], ["Sr", "1a", 0.5037, 0.4985, 0.1692], ["Sr", "1a", 0.5166, 0.9992, 0.6674], ["Co", "1a", 0.1762, 0.4996, 0.8305], ["Co", "1a", 0.3529, 0.9995, 0.3407], ["Co", "1a", 0.6762, 0.4997, 0.8301], ["Co", "1a", 0.8533, 0.9998, 0.3405], ["O", "1a", 0.095, 0.2271, 0.2662], ["O", "1a", 0.1063, 0.772, 0.2662], ["O", "1a", 0.119, 0, 0.4923], ["O", "1a", 0.4082, 0.4998, 0.6797], ["O", "1a", 0.4323, 0.7233, 0.9081], ["O", "1a", 0.4355, 0.2757, 0.9077], ["O", "1a", 0.5893, 0.0002, 0.1886], ["O", "1a", 0.6078, 0.2251, 0.4153], ["O", "1a", 0.6177, 0.7742, 0.415], ["O", "1a", 0.9141, 0.7223, 0.7521], ["O", "1a", 0.9174, 0.277, 0.7519], ["O", "1a", 0.9365, 0.4999, 0.9828]], "relaxed_in": "r²SCAN+U (U = 2.3 eV on Co)", "starting_structure": "a calculated one from the Materials Project"}, "ground_state": {"method": "r²SCAN+U", "program": "dft", "energy_above_hull_meV_per_atom": 8, "magnetic_order": "ferrimagnetic"}, "notes_on_the_results": {"notes": ["They are fitted to E = −Σ J e·e over pairs of unit vectors, so a positive J favours parallel spins. There are 52 couplings, out to 7.3 Å, which take in those of longer bonds. Of the couplings, 7 are too small to tell from none, and taken as none. The fit has no separate term for 4 bonds within that reach. The fit misses the energies by 0.00 meV per spin, where those energies span 3.9 meV per spin. One of the orders lies 0.84 meV per spin below the calculated order.", "All of one atom's couplings add up to: Co4 +3.21, Co2 +3.42, Co3 +3.46, Co1 +3.12 meV. In such a sum each counts as positive where it favours this order. In the model, parallel spins lie 3.0 meV per spin above this order, with the structure held.", "Cooled in UppASD, the model ends in another collinear order, 0.84 meV per spin below this order. That gain is 33.7% of the cooled state's energy. In that state the Co1–Co1 pairs at 5.49 Å that are parallel in this order have a mean cosine of −1.00, and the Co4–Co4 pairs at 5.49 Å that are parallel in this order have a mean cosine of −1.00.", "In a classical Monte Carlo (UppASD) the cooled state orders at 12 K, against 19 K in mean field. Since that state isn't the collinear order that was calculated, neither of its temperatures is given as a value.", "The remaining notes are on the crystal's structure and ground state.", "The crystal's relaxation moved far from the starting structure.", "The crystal's structure is within 0.1 Å of space group Pm.", "The crystal's relaxation began in space group Pmm2 with 20 atoms in the primitive cell, and didn't keep that symmetry.", "Its opposed Co moments are equal, as in an antiferromagnet, and it counts as ferrimagnetic only because no symmetry relates their sites.", "The pattern of the opposed spins is in doubt, since the order that was lowest in rougher runs seems to lack a change of structure by which the ground state gained."]}, "run_times": {"this_property": ["r²SCAN+U single point, 99 runs (spin-polarised): from 22 s (20 atoms, 50 k-points) to 2.1 min (40 atoms, 24 k-points) on 16 vCPUs (AMD EPYC), summing to 94 min.", "UppASD, classical Heisenberg Monte Carlo temperature scan with the model's ground state (4 spins and 45 couplings per cell, supercells of some thousands of spins): 26 s on 16 vCPUs (Intel Xeon).", "Together these used 25 vCPU-hours."]}}